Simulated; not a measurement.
{"formula": "Ba2N2I", "space_group": "C2/c", "property": "plasma frequency and Fermi velocity", "method": {"name": "r²SCAN+rVV10", "program": "The DFT code and BoltzTraP2 26.3.1", "known_error": "In our tests on 28 metals, its plasma frequencies missed the measured ones by 13% in the median and were mostly too high, most of all in the magnets Fe and FeSn, at 1.7 and 2.6 times the measured."}, "notes": ["BoltzTraP2 interpolated the bands from 595 irreducible k-points. The sums over the Fermi surface are at 300 K, without spin–orbit coupling, averaged over magnetic domains. The plasma frequency is Drude's, unscreened. All electrons are taken to have one mean free path λ, which isn't calculated. Correlations that make electrons heavier are left out.", "These are the figures of the magnetic order that is given, and can change much with that order."], "caution": "Some of these results are doubtful; see the notes after them.", "structure": {"cell": {"a": 16.725, "b": 4.44, "c": 7.322, "beta": 100.47}, "sites": [["Ba", "8f", 0.1561, 0.2087, 0.1568], ["N", "8f", 0.2283, 0.3572, 0.5248], ["I", "4e", 0, 0.7154, 0.25]], "relaxed_in": "r²SCAN+rVV10", "starting_structure": "a calculated one from the Alexandria database"}, "values": {"plasma_frequency_eV": 1.18, "rms_fermi_velocity_1e5_m_per_s": 1.9, "resistivity_times_mean_free_path_1e-16_ohm_m2": 90.3, "lowest_plasma_frequency_eV": 0.19, "highest_plasma_frequency_eV": 1.88, "resistivity_times_mean_free_path_along_best_axis_1e-16_ohm_m2": 39.3, "resistivity_times_mean_free_path_along_worst_axis_1e-16_ohm_m2": 935}, "ground_state": {"method": "r²SCAN+rVV10", "program": "dft", "energy_above_hull_meV_per_atom": 0, "magnetic_order": "antiferromagnetic"}, "notes_on_the_results": {"notes": ["The plasma frequency is 1.88 eV along b, 0.79 along c and 0.19 normal to the bc plane, with a root mean square of 1.18. On their own k-mesh, these sums have 0.40 states per eV and atom at the Fermi level.", "The resistivity times λ is 39.3 × 10⁻¹⁶ Ω m² along b, 148 at 3° from c and 935 at 3° from the normal to the bc plane, with a harmonic mean of 90.3.", "A plasma frequency under 0.2 eV may be mostly the k-mesh's noise.", "The remaining notes are on the crystal's structure and ground state.", "Only some starts reach its moments, and DFT often gives such a metal moments that the real one lacks, so this one's may not be real.", "In its magnetic order, a distortion strains the crystal by up to 0.3%, which is averaged out in the structure that is given."]}, "run_times": {"this_property": ["r²SCAN+rVV10 single point with band energies, 5 runs (20 atoms, 192 k-points, spin-polarised): from 50 s (bands at 92 k-points) to 3.9 min (bands at 595 k-points) on 16 vCPUs, summing to 13 min.", "BoltzTraP2, band interpolation and Boltzmann transport, 3 runs (20 atoms, 10 bands): from 3 s (92 irreducible k-points) to 6 s (595 irreducible k-points) on 4 vCPUs (Intel Xeon), summing to 12 s.", "Together these used 3.4 vCPU-hours."]}}